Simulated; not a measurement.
{"formula": "Ti2FeCo3", "space_group": "R-3m", "property": "magnetocrystalline anisotropy and orbital moments", "method": {"name": "r²SCAN with spin–orbit coupling, in the projected form, by second variation, summed by tetrahedra, without the spins' canting", "program": "dft", "known_error": "On 20 ferromagnetic metals in our tests, given their measured structures and orders, it had the measured easy direction for 16 and the anisotropy constant within a factor of two for 10, but another order can reverse its sign. r²SCAN has no unique form for spins that can tilt. On 60 random magnets with small cells, in the DFT code but with smearing, older PAW data and coarser k-meshes, the spin–orbit part in its multicollinear form, which we trust less, differed from the projected form's by a median of 21%, and had the other sign for 6."}, "notes": ["The anisotropy field is 2K/M, the magnetic hardness is √(K/μ₀M²), and the bound on the energy product is for a coercivity as large as that field.", "The anisotropy is for 0 K, and includes the dipolar energy. We haven't tested the orbital moments against measurements.", "The remaining notes are on the crystal's structure and ground state.", "r²SCAN puts the magnetic metals Cr, Fe and Co too low in energy beside many of their compounds, so one that has been made can seem unstable, most of all where that element is among its competing phases.", "r²SCAN can give a metal moments that are too large, or that the real one lacks, and can choose the wrong order."], "caution": "Some of these results are doubtful; see the notes after them.", "values": {"anisotropy_constant_MJ_per_m3": 0.31, "anisotropy_energy_meV_per_magnetic_atom": 0.037, "easy_axis": "c", "direction_is_clear_of_the_k_point_error": true, "anisotropy_field_T": 1.1, "magnetic_hardness_parameter": 0.88, "bound_on_the_energy_product_kJ_per_m3": 102, "spin_magnetisation_T": 0.72, "orbital_moments_μB": {"spins along c": {"Ti": -0.037, "Fe": 0.05, "Co": 0.082}, "spins along a": {"Ti": -0.039, "Fe": 0.053, "Co": 0.08}}}, "structure": {"cell": {"a": 4.783, "c": 11.543}, "sites": [["Ti", "6c", 0, 0, 0.3746], ["Fe", "3a", 0, 0, 0], ["Co", "9d", 0.5, 0, 0.5]], "relaxed_in": "r²SCAN", "starting_structure": "a guess, made by putting other elements into another crystal's structure, and relaxing or resizing it with learned potentials"}, "ground_state": {"method": "r²SCAN", "program": "dft", "energy_above_hull_meV_per_atom": 109, "magnetic_order": "ferrimagnetic"}, "notes_on_the_results": {"notes": ["Spin–orbit coupling is added to the collinear state by second variation. In r²SCAN the spin moments within atomic spheres are Ti −0.85, Fe 2.59, Co 1.57 μB. The magnetic atoms are taken to be those of Fe and Co.", "The easy axis is c. Spins at right angles to it, along a, cost 0.0373 meV per magnetic atom more, so K = 0.314 MJ/m³, to within about 0.075 from the k-points and how they are summed.", "In meV per magnetic atom, the energy along a less that along c is made of +0.0033 from spin–orbit coupling in second variation with smearing, +0.0177 from removing the smearing and +0.0163 from the dipolar fields between the atoms (without a sample's shape). Half the change in each element's spin–orbit energy is Ti −0.0035, Fe −0.0405, Co +0.0459. That splits what two elements cause together equally between them, and would add up to the first part if second order were exact. The shares leave out what removing the smearing adds, so they are at best a rough guide to which element causes the anisotropy.", "Orbital moments are means over a site's atoms, projected on orthogonalised (Löwdin) atomic orbitals, in second variation, and positive where parallel to the atom's spin.", "The elements' parts nearly cancel, so second variation may be far off a self-consistent result.", "The dipolar part is summed over the spin density of the run without spin–orbit coupling. It leaves out each atom's field on itself, taking an atom to be all the points that lie nearest to it. With touching spheres as the atoms, it would be +0.0161 meV per magnetic atom, in place of +0.0163.", "In its projected form, r²SCAN sees the spin density only along the direction that is being tested, so a tilt of the spins away from that direction has no exchange field. Symmetry lets the spins cant when they lie along some of these directions. The projected form leaves out the energy of that canting, which can exceed the whole anisotropy, and reverse its sign.", "The finest k-mesh has 13,824 points. The directions' energies are summed on it by tetrahedra, which have no smearing but converge more slowly with the k-mesh. The density, the spin and orbital moments and the elements' shares have a Gaussian smearing of 0.1 eV. The PAW data and the cutoff, of 561 eV, are the defaults of the DFT code."]}, "run_times": {"this_property": ["r²SCAN single point (6 atoms, 8×8×8 k-mesh, spin-polarised): 14 s on 4 vCPUs (Intel Xeon).", "NumPy and SciPy, dipolar sum over the spin density: 3 s on 4 vCPUs (Intel Xeon).", "r²SCAN single point with force-theorem magnetic anisotropy, continued from the converged state, 2 runs (6 atoms, 8×8×8 k-mesh, spin-polarised): 2.4 min (16×16×16 k-mesh for the non-self-consistent bands) and 4.3 min (24×24×24 k-mesh for the non-self-consistent bands) on 4 vCPUs (Intel Xeon).", "Together these used 28 vCPU-minutes."]}}